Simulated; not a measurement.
{"reaction": "V(iPr)4 → VH(iPr)3 + propene", "what": "β-Hydride elimination from iPr in tetraisopropylvanadium, in the gas", "ligands": {"iPr": "isopropyl"}, "about": "Each species is calculated as one uncharged molecule in vacuum, in its lowest form found, whatever its form in a real solid, liquid or vapour. Molecules are chosen to fill series, and some have never been made.", "series": ["β-Hydride elimination from iPr in M(iPr)4, in the gas", "β-Hydride elimination from X in VX4, in the gas"], "method": {"program": "The DFT code, in Gaussian basis sets, with all electrons and scalar relativity (X2C).", "structures": "Shapes, conformers and spins were searched with the learned potential OrbMol-v2. The lowest few of each spin were then relaxed in PBE0-D3(BJ), which also gave the harmonic vibrations. That used x2c-TZVPPall on C and H, and the energies' basis on other atoms.", "energies": "Single points on those structures, each with a search for lower electronic states, in x2c-TZVPPall (quadruple zeta from K on) with added diffuse functions, and with no counterpoise correction. Open shells are unrestricted, and so is a singlet where that lowers it. Each species has the spin that is lowest in ωB97M-V, which is the main method. ωB97M(2) is a double hybrid. Its second-order term can fail badly for a partly filled d shell, above all in the first row.", "thermal_terms": "An ideal gas at 1 bar, of rigid rotors with PBE0-D3(BJ)'s unscaled harmonic vibrations. The entropy of modes under about 100 cm⁻¹ is damped by Grimme's formula. Only one conformer counts, so entropies and free energies of floppy molecules are rough. All the methods share these terms, and the spin–orbit shift.", "charges_and_bond_orders": "Intrinsic charges and spin populations come from the DFT code's own form of intrinsic atomic orbitals, and bond orders are Wiberg–Mayer indices in similar orbitals.", "spin_orbit_coupling": "Only degenerate radicals' first-order lowering is counted, from their PBE0 orbitals, or for a free atom from the DFT code's built-in PBE atom."}, "check_against_measurements": "This kind of step is unchecked, as the check had no such case. On 16 measured enthalpies of reductive elimination (of H2, CH4, SiH4 or a halogen, mostly from groups 13 and 14), ωB97M-V is off by a mean of 11 kJ/mol (3.7%), and passes the marks that were set beforehand.", "check_of_the_search": "Of 139 random reactions that were searched again, with 2.5 times the effort and other random starts, 0 of 263 species and 2 of 32 saddles came out over 4 kJ/mol lower. The largest fall in a barrier was 41 kJ/mol (13%). The reaction enthalpies moved by a mean of 0.1 kJ/mol (0.04%). That leaves out 1 whose repeat hadn't ended.", "products_less_reactants": {"enthalpy_at_298_K_kJ_per_mol": {"ωB97M-V": 109.7, "PBE0-D3(BJ)": 124.8, "r²SCAN-D4": 115.6, "ωB97M(2)": 111.6}, "agreement": "The 4 values agree on its sign. They span 15 kJ/mol, or 14% of ωB97M-V's.", "its_parts_kJ_per_mol": {"ωB97M-V electronic energy": 124.7, "spin–orbit shift": 0.0, "PBE0-D3(BJ) zero-point energy": -13.3, "heating to 298 K": -1.7}, "PBE0-D3(BJ)_entropy_at_298_K_J_per_mol_K": 174, "ωB97M-V_Gibbs_energy_at_1_bar_kJ_per_mol": {"298 K": 58, "500 K": 20, "700 K": -18}, "D3(BJ)_dispersion's_part_of_PBE0's_value_kJ_per_mol": 20.5}, "barrier": {"path": "One step, in the reactant's spin, in which a hydrogen moves from the ligand's β carbon to the centre, through a four-membered ring. No other mechanism was searched, and one may be faster.", "no_result": "The learned potential OrbMol-v2 found a saddle point, but neither PBE0-D3(BJ) nor ωB97M-V gave one from it that joins these reactants and products. That doesn't show that there is none."}, "species": [{"species": "V(iPr)4", "name": "tetraisopropylvanadium", "formula": "C12H28V", "spin": "doublet", "⟨S²⟩_in_ωB97M-V": 0.772, "starts_relaxed": {"by the learned potential": 36, "by DFT, until clearly higher": 2}, "in_PBE0-D3(BJ)": {"bonds_to_the_centre": [{"ligand": "iPr", "count": 4, "distances_Å": {"V–C": 2.019}, "bond_order": 0.82, "relaxed_force_constant_N_per_m": 154, "ligand's_intrinsic_charge_e": -0.31}], "angles_degrees": {"C–V–C": [107, 110, 111]}, "centre's_charge_e": {"intrinsic": 1.23, "Bader": 1.66}, "centre's_intrinsic_spin_population": 1.21, "dipole_moment_D": 0.0, "highest_filled_level_eV": -5.95, "orbital_gap_eV": 4.38, "zero_point_energy_kJ_per_mol": 962.5, "entropy_at_298_K_J_per_mol_K": 625, "strongest_harmonic_infrared_bands_[cm⁻¹,km/mol]": [[497, 158], [2907, 131], [3007, 535], [3073, 173], [3106, 185]], "atoms_Å": "V 0.000 0.000 0.000; C 2.544 1.554 0.347; C 1.834 0.290 0.793; C 1.974 0.039 2.283; H 2.114 2.436 0.829; H 2.484 1.709 -0.733; H 3.609 1.537 0.611; H 2.250 -0.576 0.238; H 1.488 -0.886 2.601; H 3.027 -0.027 2.586; H 1.532 0.857 2.859; C 0.261 -2.999 -0.202; C -0.624 -1.891 0.338; C -2.098 -2.147 0.082; H -0.001 -3.974 0.229; H 1.320 -2.829 0.005; H 0.150 -3.094 -1.285; H -0.456 -1.790 1.430; H -2.309 -2.185 -0.990; H -2.421 -3.108 0.502; H -2.738 -1.375 0.515; C -1.284 0.155 -2.726; C 0.042 0.277 -2.000; C 1.172 -0.425 -2.731; H -1.229 0.559 -3.744; H -1.583 -0.892 -2.818; H -2.093 0.683 -2.214; H 0.296 1.351 -1.883; H 2.137 -0.294 -2.236; H 0.984 -1.500 -2.804; H 1.283 -0.053 -3.758; C -1.615 1.026 2.312; C -1.253 1.324 0.869; C -0.954 2.792 0.635; H -2.470 1.627 2.648; H -1.878 -0.023 2.471; H -0.783 1.261 2.981; H -2.092 1.014 0.212; H -1.801 3.429 0.919; H -0.721 3.013 -0.410; H -0.101 3.117 1.236"}}, {"species": "VH(iPr)3", "name": "hydridotriisopropylvanadium", "formula": "C9H22V", "spin": "doublet", "⟨S²⟩_in_ωB97M-V": 0.774, "starts_relaxed": {"by the learned potential": 32, "by DFT, until clearly higher": 2}, "in_PBE0-D3(BJ)": {"bonds_to_the_centre": [{"ligand": "H", "count": 1, "distances_Å": {"V–H": 1.676}, "bond_order": 0.84, "relaxed_force_constant_N_per_m": 167, "ligand's_intrinsic_charge_e": -0.35}, {"ligand": "iPr", "count": 1, "distances_Å": {"V–C": 1.995}, "bond_order": 0.81, "relaxed_force_constant_N_per_m": 207, "ligand's_intrinsic_charge_e": -0.2}, {"ligand": "iPr", "count": 1, "distances_Å": {"V–C": 1.981}, "bond_order": 0.82, "relaxed_force_constant_N_per_m": 186, "ligand's_intrinsic_charge_e": -0.25}, {"ligand": "iPr", "count": 1, "distances_Å": {"V–C": 2.024}, "bond_order": 0.84, "relaxed_force_constant_N_per_m": 168, "ligand's_intrinsic_charge_e": -0.31}], "angles_degrees": {"C–V–C": [95, 110, 119], "C–V–H": [108, 110, 115]}, "centre's_charge_e": {"intrinsic": 1.11, "Bader": 1.6}, "centre's_intrinsic_spin_population": 1.23, "dipole_moment_D": 1.47, "highest_filled_level_eV": -6.12, "orbital_gap_eV": 4.64, "zero_point_energy_kJ_per_mol": 739.8, "entropy_at_298_K_J_per_mol_K": 535, "strongest_harmonic_infrared_bands_[cm⁻¹,km/mol]": [[575, 136], [631, 105], [1708, 388], [3008, 236], [3070, 92]], "atoms_Å": "V 0.000 0.000 0.000; H 1.318 -0.887 0.532; C 0.069 -0.929 -2.246; C 0.081 0.554 -1.915; C -0.952 1.390 -2.623; H 0.326 -1.575 -1.370; H -0.906 -1.258 -2.603; H 0.832 -1.213 -2.974; H 1.090 0.970 -2.024; H -1.967 1.060 -2.383; H -0.871 2.440 -2.340; H -0.847 1.336 -3.713; C -1.114 2.756 0.711; C 0.094 1.849 0.705; C 1.403 2.565 0.459; H -2.048 2.208 0.854; H -1.054 3.511 1.504; H -1.190 3.293 -0.237; H 0.158 1.300 1.684; H 1.373 3.081 -0.505; H 2.254 1.878 0.443; H 1.612 3.321 1.225; C -1.925 -0.645 2.156; C -1.681 -0.900 0.679; C -2.930 -0.718 -0.161; H -2.688 -1.320 2.564; H -1.022 -0.787 2.756; H -2.280 0.375 2.329; H -1.295 -1.931 0.553; H -3.277 0.319 -0.132; H -2.774 -0.982 -1.209; H -3.758 -1.337 0.207"}}, {"species": "propene", "name": "propene", "formula": "C3H6", "smiles": "C=CC", "spin": "singlet"}], "run_times": ["search over shapes, conformers and spins, with the learned potential OrbMol-v2, 3 runs (9 to 41 atoms): 18 to 539 s each on 4 vCPUs (AMD EPYC).", "PBE0-D3(BJ) relaxations and vibrations, in the DFT code, 2 runs (32 to 41 atoms): 641 to 1,263 s each on 16 vCPUs (AMD EPYC).", "single points in four functionals, with PBE0's charges and bond orders, in the DFT code, 2 runs (32 to 41 atoms): 310 to 715 s each on 16 vCPUs (AMD EPYC).", "PBE0-D3(BJ) relaxations and vibrations, in the DFT code (9 atoms): 12 s on 4 vCPUs (AMD EPYC).", "single points in four functionals, with PBE0's charges and bond orders, in the DFT code (9 atoms): 27 s on 4 vCPUs (AMD EPYC).", "search for the saddle point, with the learned potential OrbMol-v2 (41 atoms): 2,108 s on 4 vCPUs (AMD EPYC).", "PBE0-D3(BJ) saddle search and vibrations, in the DFT code (41 atoms): 367 s on 16 vCPUs (AMD EPYC).", "ωB97M-V saddle search, relaxations and vibrations, in the DFT code (41 atoms): 925 s on 32 vCPUs (AMD EPYC)."]}